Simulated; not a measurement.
{"formula": "HfSi", "space_group": "Pnma", "property": "Seebeck coefficient against doping and temperature", "of": {"carriers": "holes"}, "method": {"name": "Boltzmann equation at a constant relaxation time, on r²SCAN's bands with spin–orbit coupling", "program": "The DFT code and BoltzTraP2 26.3.1", "known_error": "In our tests on six undoped semimetals at 300 K, it had the wrong sign in four, and missed the measured coefficients by 9 to 177 μV/K. Our only test on a doped crystal whose bands overlap by over 0.1 eV in r²SCAN was Cu₃SbSe₄, which is really a semiconductor, and there it missed measured coefficients by up to 340 μV/K."}, "notes": ["BoltzTraP2 interpolated the bands from 811 k-points that symmetry leaves distinct, and misses further points near the edges by about 11 meV.", "Each mass is that of one parabolic band with as many holes and the same conductivity or Seebeck coefficient. Those are of the holes alone, and count the undoped crystal's own among them.", "The values without an axis are for grains of all orientations side by side.", "While one sign of carrier conducts, the coefficient depends on how the relaxation time changes with energy, and not on its length. The second set of values has scattering in proportion to the density of states, which in doped crystals missed measurements by more, nearly always falling short, and sometimes had the wrong sign. Among undoped semimetals it had the measured sign in CoSi, NbP, NbAs and TaAs, but on r²SCAN's bands not in Fe₂VAl.", "Doping only moves the Fermi level in the static crystal's bands, which is crude at 10²¹ per cm³. Phonon drag and polarons are left out, and whether the crystal can be so doped or so heated isn't calculated."], "caution": "Some of these results are doubtful; see the notes after them.", "structure": {"cell": {"a": 6.872, "b": 3.766, "c": 5.229}, "sites": [["Hf", "4c", 0.1751, 0.25, 0.1256], ["Si", "4c", 0.0433, 0.25, 0.6392]], "relaxed_in": "r²SCAN", "starting_structure": "a measured one from the Crystallography Open Database"}, "values": {"net_doping_per_cm3": [1e+18, 1e+19, 1e+20, 1e+21], "seebeck_coefficient_microvolt_per_K": {"300 K": [-19, -19, -18, 2], "600 K": [-27, -27, -25, 2], "900 K": [-30, -29, -27, 0]}, "seebeck_coefficient_with_scattering_by_density_of_states_microvolt_per_K": {"300 K": [-18, -18, -17, -2], "600 K": [-23, -23, -23, -14], "900 K": [-26, -26, -25, -20]}, "seebeck_coefficient_by_axis_microvolt_per_K": {"a": {"300 K": [-17, -16, -16, 5], "600 K": [-21, -21, -19, 7], "900 K": [-19, -18, -16, 8]}, "b": {"300 K": [-17, -17, -16, 2], "600 K": [-23, -23, -22, 1], "900 K": [-24, -24, -22, 1]}, "c": {"300 K": [-23, -23, -22, -1], "600 K": [-40, -39, -37, -3], "900 K": [-48, -48, -46, -11]}}, "conductivity_over_relaxation_time_1e18_per_ohm_m_s": {"300 K": [120, 120, 110, 100], "600 K": [120, 120, 120, 110], "900 K": [130, 130, 130, 120]}, "conductivity_over_relaxation_time_by_axis_1e18_per_ohm_m_s": {"a": {"300 K": [120, 120, 110, 100], "600 K": [120, 120, 120, 120], "900 K": [130, 130, 130, 130]}, "b": {"300 K": [130, 130, 130, 120], "600 K": [140, 140, 140, 130], "900 K": [150, 150, 150, 140]}, "c": {"300 K": [99, 99, 96, 82], "600 K": [110, 110, 110, 93], "900 K": [120, 120, 120, 110]}}, "undoped_seebeck_coefficient_microvolt_per_K": {"300 K": -19, "600 K": -27, "900 K": -30}, "undoped_seebeck_coefficient_with_scattering_by_density_of_states_microvolt_per_K": {"300 K": -18, "600 K": -23, "900 K": -26}, "undoped_seebeck_coefficient_by_axis_microvolt_per_K": {"a": {"300 K": -17, "600 K": -21, "900 K": -19}, "b": {"300 K": -17, "600 K": -23, "900 K": -24}, "c": {"300 K": -23, "600 K": -40, "900 K": -49}}, "undoped_conductivity_over_relaxation_time_1e18_per_ohm_m_s": {"300 K": 120, "600 K": 120, "900 K": 130}, "undoped_conductivity_over_relaxation_time_by_axis_1e18_per_ohm_m_s": {"a": {"300 K": 120, "600 K": 120, "900 K": 130}, "b": {"300 K": 130, "600 K": 140, "900 K": 150}, "c": {"300 K": 99, "600 K": 110, "900 K": 120}}, "undoped_carriers_of_each_sign_per_cm3": {"300 K": 5.3e+20, "600 K": 6.2e+20, "900 K": 7.8e+20}, "fermi_level_below_the_valence_band_top_eV": {"300 K": [0.26, 0.26, 0.27, 0.36], "600 K": [0.26, 0.26, 0.27, 0.35], "900 K": [0.26, 0.26, 0.27, 0.35]}, "conductivity_mass_in_electron_masses": {"300 K": [0.42, 0.42, 0.42, 0.45], "600 K": [0.43, 0.43, 0.44, 0.47], "900 K": [0.47, 0.47, 0.48, 0.51]}, "seebeck_mass_in_electron_masses": {"300 K": [1.3, 1.3, 1.4, 1.6], "600 K": [1.4, 1.4, 1.4, 1.6], "900 K": [1.5, 1.5, 1.5, 1.6]}, "highest_power_factor_over_relaxation_time_1e10_W_per_m_K2_s": {"300 K": 0.047, "600 K": 0.051}, "doping_at_that_power_factor_per_cm3": {"300 K": 1e+21, "600 K": 1e+21}, "seebeck_coefficient_at_that_power_factor_microvolt_per_K": {"300 K": 2, "600 K": 2}, "overlap_of_these_bands_eV": 0.47}, "ground_state": {"method": "r²SCAN", "program": "dft", "energy_above_hull_meV_per_atom": 0, "magnetic_order": "none"}, "notes_on_the_results": {"notes": ["The undoped crystal's own electrons and holes change the coefficient by 10 μV/K or more up to 10²¹ per cm³ at 300 K, up to 10²¹ at 600 K and up to 10²¹ at 900 K, and the second set's often at heavier doping and lower temperature too. Those values, of which some even have their sign reversed, hang on the overlap, and on giving electrons and holes the same relaxation time. HSE06 gives these bands no gap.", "The bands have an overlap of 0.47 eV, against an overlap of 0.62 eV without spin–orbit coupling. A narrow gap or an overlap can change much with the method, and these results with it.", "Within 0.3 eV of their top, the valence bands have maxima at a point near k = (0, 0.16, 0.5) (2 valleys), at a point near k = (0, 0.17, 0.5) (2 valleys, 0.08 eV lower) and at a point near k = (0.17, 0, 0) (2 valleys, 0.24 eV lower). Here k is in the reciprocal axes of the conventional cell. Valleys with a barrier of under 15 meV between them count as one.", "If the real crystal has a gap, even HSE06 may leave it too narrow or closed, since the structure was relaxed without one, which can move the bonds that set it.", "The undoped values hang on the overlap, and the coefficient above all on the assumption that electrons and holes have the same relaxation time.", "The highest power factor is sought among the dopings of 10¹⁷ to 10²¹ per cm³ that give the coefficient the carriers' own sign, and leave the Fermi level within 0.5 eV of the overlap. At 300 and 600 K it is still rising at one of those limits. At 900 K there is no such doping. At 300 and 600 K its coefficient is under 100 μV/K in size, so the carriers' own conduction of heat would leave a poor thermoelectric.", "The remaining notes are on the crystal's structure and ground state.", "Learned potentials relaxed some other structures of this formula and put them higher, and DFT didn't calculate them, so one may still be lower."]}, "run_times": {"this_property": ["r²SCAN+SOC single point with band energies, 4 runs (8 atoms, 360 k-points): from 42 s (bands at 60 k-points) to 2.3 min (bands at 263 k-points) on 16 vCPUs (AMD EPYC), summing to 6.1 min.", "BoltzTraP2, band interpolation and Boltzmann transport (8 atoms, 10 bands, 811 irreducible k-points): 38 s on 4 vCPUs (AMD EPYC).", "BoltzTraP2, band interpolation and search for valleys (8 atoms, 10 bands, 811 irreducible k-points): 31 s on 4 vCPUs (AMD EPYC).", "Together these used 1.7 vCPU-hours."]}}